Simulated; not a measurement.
{"material": "amorphous Si₉₃Ti₇ oxide", "nominal_atomic_percent": {"O": 66.67, "Si": 31.0, "Ti": 2.33}, "how_its_cells_were_made": "The learned potential PET-MAD-S 1.6 cooled 6 melts of about 100 atoms (starting temperature 4300 to 4500 K) at 95 to 99 K/ps, with its pressure corrected to DFT's, to 45% of their starting temperature, and then to 300 K in a few ps. VASP, in r²SCAN+rVV10 without spin, then relaxed each glass's atoms and volume at 0 K. Springs kept the hot anions from pairing. So fast a quench leaves more disorder than a real glass has, and the composition may really crystallise or unmix.", "cells": 6, "density": {"method": "The volume that VASP's r²SCAN+rVV10 gave after the learned potential's quench.", "known_error": "It was 4% from the measured density (root mean square) in 45 oxide glasses and dense films.", "caution": "Some of these results are doubtful; see the notes after them.", "g_per_cm3": 2.23, "notes_on_the_results": {"caution": ["In cells 2 and 3, 9.9 to 14% of the volume lies over 2.2 Å from any atom, where another cell of this glass has 4%. Such holes can put the density, the conductivity and the dielectric constants far under a dense film's."]}}, "thermal_conductivity": {"method": "Calculated by the harmonic theory of Allen and Feldman, in r²SCAN+rVV10 without spin, by our plane-wave PAW DFT code. That relaxed each cell's atoms again at its volume, to 0.003 eV/Å, and found its force constants by perturbation theory, at 500 eV and Γ. They were interpolated to 4×4×4 wavevectors, with the long-ranged forces of the Born charges. A mode's diffusivity sums its couplings to the others by the heat flux, and we gave that sum's delta function a Gaussian's standard deviation of 1.4 to 1.5 meV, which is four spacings of the lower half of the modes. The modes have Bose–Einstein statistics, and the structure is frozen at every temperature. Anharmonicity, the long free paths of sound waves, any electrons' heat and a film's interfaces are left out.", "known_error": "It usually reads low, and it failed its check on films. For about 55 bulk oxide glasses at room temperature, it gave a median 0.8 of the measured value, and 0.65 to 1.1 for eight in ten. About a quarter of those were measured as diffusivities, which we multiplied by our own heat capacities. For 19 oxide and nitride films the median was 0.8 too, but that range was 0.5 to 1.6, and it predicted the changes between one laboratory's films no better than assuming none. In–Zn and In–Ga–Zn oxides read 0.45 to 0.75, and no oxide of Hf or Zr could be checked. Other temperatures are nearly unchecked, and the cold values can be much lower still, as Si₃N₄'s was at 100 K.", "numerical_tests": "In tests on three to fourteen oxide cells each, other k-points, a higher cutoff or HSE06 moved the value at 300 K by under 2%. Twice the atoms moved Al₂O₃'s by 2%, and SiO₂'s by −1 ± 8%. VASP's force constants, with our own sum, agreed within 3% in two cells.", "at_300_k_w_per_m_k": 0.922, "its_standard_error_over_the_cells": 0.03, "by_cell_at_300_k_w_per_m_k": {"1": 0.863, "2": 0.8, "3": 0.901, "4": 0.994, "5": 1.03, "6": 0.943}, "thermal_diffusivity_at_300_k_mm2_per_s": 0.569, "by_temperature_w_per_m_k": {"100 K": 0.467, "150 K": 0.644, "200 K": 0.767, "250 K": 0.855, "300 K": 0.922, "400 K": 1.01, "500 K": 1.07, "600 K": 1.11}}, "minimum_thermal_conductivity": {"method": "Cahill and Pohl's formula, for comparison, with the speeds of sound from Voigt's averages of VASP's r²SCAN+rVV10 elastic constants. For those a learned potential proposed how the ions follow a strain.", "known_error": "For about 75 oxides and nitrides, the value at 300 K was a median 1.0 times the measured one, and 0.7 to 1.6 for eight in ten. Such cells' Young's moduli average about a fifth under the measured ones, so the speeds are probably a tenth low.", "longitudinal_and_transverse_speeds_km_per_s": [5.77, 3.51], "at_300_k_w_per_m_k": 1.0, "at_high_temperature_w_per_m_k": 1.2}, "thermodynamics": {"method": "Our harmonic sums over the same r²SCAN+rVV10 modes of our DFT code, at constant volume.", "known_error": "They weren't checked against measurements. They leave out anharmonicity, expansion, the glass transition and the configurational entropy.", "heat_capacity_j_per_g_k": {"100 K": 0.26, "150 K": 0.408, "200 K": 0.532, "250 K": 0.637, "300 K": 0.726, "400 K": 0.861, "500 K": 0.954, "600 K": 1.02}, "vibrational_entropy_at_300_k_j_per_k_and_mole_of_atoms": 14.3, "zero_point_energy_mev_per_atom": 103.0}, "vibrations": {"method": "Our sums over the same harmonic r²SCAN+rVV10 modes and Allen–Feldman diffusivities of our DFT code, with the cells pooled. A participation ratio is 1 where all atoms share a mode's energy equally.", "known_error": "They weren't checked against measurements. In four cells of various glasses, VASP's wavenumbers agreed within about 5 cm⁻¹ (root mean square). So small a cell describes the lowest band poorly, and overstates a localised mode's participation ratio.", "columns": ["per cent of the modes", "their mean diffusivity in mm²/s", "per cent of the conductivity at 300 K", "their mean participation ratio at Γ", "per cent of the infrared intensity at Γ, by the Born charges of every cell"], "by_wavenumber_per_cm": {"0 to 100": [6.3, 1.018, 18.8, 0.51, 0.0], "100 to 200": [11.2, 0.88, 27.8, 0.52, 0.2], "200 to 300": [12.0, 0.643, 20.3, 0.49, 0.8], "300 to 400": [13.6, 0.474, 15.1, 0.5, 3.8], "400 to 500": [11.5, 0.333, 7.9, 0.45, 11.4], "500 to 600": [5.1, 0.286, 2.5, 0.39, 2.3], "600 to 700": [4.9, 0.364, 2.5, 0.35, 2.7], "700 to 800": [6.4, 0.318, 2.2, 0.31, 4.9], "800 to 900": [7.2, 0.171, 1.1, 0.24, 5.5], "900 to 1000": [4.0, 0.088, 0.2, 0.1, 17.4], "1000 to 1100": [8.0, 0.176, 0.7, 0.21, 36.1], "1100 to 1200": [6.9, 0.254, 0.6, 0.22, 11.5], "1200 to 1300": [2.7, 0.215, 0.2, 0.12, 3.3], "1300 to 1400": [0.1, 0.022, 0.0, 0.02, 0.1]}}, "dielectric_response": {"method": "Perturbation theory in r²SCAN+rVV10 by our DFT code, on a shifted 2×2×2 mesh, with the ions' part from the harmonic modes at Γ. One soft mode can dominate that part in a cell, so these are medians over every cell.", "known_error": "These weren't themselves checked against measurements. In 356 oxide cells both constants were a median 2% above those of a method in VASP, whose static constant erred by about 25% against measured oxides. That one was 1.6 to 1.8 times too high for five of nine films with much La or Zr, and only 0.4 to 0.6 of the four highest measured constants, those of Nb₂O₅, SrTa₂O₆, LaLuO₃ and a bismuth borate.", "electronic_dielectric_constant": 2.2, "static_dielectric_constant": 4.06, "mean_born_charges_e": {"O": -1.64, "Si": 3.26, "Ti": 3.54}}, "run_times": ["r²SCAN+rVV10 relaxation, perturbation theory with a field and Allen–Feldman sums in our DFT code, 6 runs (99 to 102 atoms): 461 to 1,109 s each on 16 vCPUs (AMD EPYC)."]}